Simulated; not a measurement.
{"formula": "NiPtGa2", "space_group": "C2/m", "property": "relaxed structure and formation energy", "method": {"name": "r²SCAN", "program": "our DFT code", "known_error": "On alloys and other crystals with few anions or none in our tests, it missed measured formation enthalpies by 0.05 eV per atom and volumes by 1.5% on average. Its competing phases and elements may have used any of our builds. Put on one zero, their energies agreed within 0.13 meV per atom in nine of ten, but about one magnetic run in fifty ended in another state."}, "notes": ["A learned potential took the relaxation's first steps, and DFT finished it. No distortion of lower symmetry was looked for, except any that an order of spins or orbitals brings, so the crystal may be unstable against one.", "The values with spin–orbit coupling rest on a further run, with no atom moved. All the others leave it out. In our tests on six compounds, our DFT code and VASP differed by 0.01 eV per atom on average in the coupling's effect on the formation energy.", "The hull is built from a list of measured and predicted phases of these elements, in the same method. Most of those were relaxed by a learned potential and then loosely by DFT, which in a few left the potential's cell as it was.", "In our tests the cohesive energies of 22 transition metals missed by 0.4 eV per atom on average, and a compound carries its elements' errors in proportion.", "The states at the Fermi level are averaged over about 0.1 eV.", "A label such as Ga1 counts that element's sites, in the structure's order.", "The formation energy is relative to ferromagnetic fcc Ni, fcc Pt and α-Ga.", "Our list of phases has no other structure of this formula, so none was compared."], "values": {"formation_energy_eV_per_atom": -0.445, "energy_above_hull_meV_per_atom": 110, "cohesive_energy_eV_per_atom": 4.45, "band_gap_eV": 0.0, "states_at_fermi_level_per_eV_per_atom": 0.4, "unenhanced_sommerfeld_coefficient_mJ_per_K2_per_mol_of_atoms": 0.95, "density_g_per_cm3": 11.02, "volume_Å3_per_atom": 14.82, "magnetic_order": "none", "formation_energy_with_spin_orbit_eV_per_atom": -0.429, "band_gap_with_spin_orbit_eV": 0.0, "states_at_fermi_level_with_spin_orbit_per_eV_per_atom": 0.41, "dimensions_of_bonding": 3, "is_polar": false, "nearest_neighbours_Å": {"Ni–Ga": 2.38, "Pt–Ga": 2.55}, "neighbours": {"Ni": "6 Ga (2 at 2.38, 2 at 2.44 and 2 at 2.53 Å), 3 Ni (1 at 2.58 and 2 at 2.73 Å) and 2 Pt at 2.82 Å", "Pt": "6 Ga at 2.55 to 2.77 Å, 2 Pt at 2.73 Å and 2 Ni at 2.82 Å", "Ga1": "2 Ni at 2.38 Å, 3 Pt (2 at 2.55 and 1 at 2.77 Å) and 4 Ga (2 at 2.73 and 2 at 3.07 Å)", "Ga2": "4 Ni (2 at 2.44 and 2 at 2.53 Å), 3 Pt (2 at 2.59 and 1 at 2.68 Å) and 2 Ga at 2.73 Å"}, "lowest_mixture_of_other_formulas": [{"formula": "NiGa", "space_group": "P6/mmm", "share_of_atoms": 0.5, "formation_energy_eV_per_atom": -0.402, "structure_is_by_analogy": true}, {"formula": "PtGa", "space_group": "P6_3/mmc", "share_of_atoms": 0.5, "formation_energy_eV_per_atom": -0.708, "structure_is_from": "Alexandria"}], "energy_above_that_mixture_meV_per_atom": 110}, "structure": {"cell": {"a": 13.018, "b": 2.732, "c": 7.045, "beta": 108.88}, "sites": [["Ni", "4i", 0.0712, 0, 0.1765], ["Pt", "4i", 0.233, 0, 0.7815], ["Ga", "4i", 0.3599, 0, 0.5332], ["Ga", "4i", 0.4085, 0, 0.1113]], "relaxed_in": "r²SCAN", "before_relaxation": {"source": "a calculated one from the Alexandria database", "space_group": "C2/m", "cell": {"a": 13.163, "b": 2.764, "c": 7.114, "beta": 108.57}, "sites": [["Ni", "4i", 0.0711, 0, 0.1772], ["Pt", "4i", 0.2345, 0, 0.783], ["Ga", "4i", 0.3595, 0, 0.5316], ["Ga", "4i", 0.4083, 0, 0.112]]}}, "notes_on_the_results": {"notes": ["The NiGa in the mixture lies 41 meV per atom below a measured form, which is in space group Pm-3m (COD 1523760).", "No lower state came from starting with parallel or opposed spins."]}, "run_times": {"relaxation_and_ground_state": ["The learned potential PET-OMat, first guess at the structure, which DFT may not use (8 atoms): 9 s on 4 vCPUs (AMD EPYC).", "Our DFT code, r²SCAN single point, 8 runs (8 atoms): from 13 s (400 k-points, light settings) to 40 s (300 k-points, spin-polarised, light settings) on 4 vCPUs, summing to 2.9 min.", "Our DFT code, r²SCAN single point, 5 runs: from 7 s (8 atoms, 756 k-points) to 58 s (16 atoms, 240 k-points, spin-polarised, light settings) on 16 vCPUs, summing to 2.1 min.", "Our DFT code, r²SCAN relaxation (8 atoms, 400 k-points, 6 steps): 10 s on 16 vCPUs (AMD EPYC).", "Our DFT code, r²SCAN single point with band energies (8 atoms, 450 k-points, bands at 514 k-points): 10 s on 16 vCPUs (AMD EPYC).", "Our DFT code, r²SCAN single point with density of states (8 atoms, 180 k-points, 1,440-point k-mesh for the density of states): 8 s on 16 vCPUs (AMD EPYC).", "Our DFT code, r²SCAN+SOC single point with density of states (8 atoms, 180 k-points, 1,440-point k-mesh for the density of states): 57 s on 16 vCPUs (Intel Xeon).", "Together these used 68 vCPU-minutes."]}}